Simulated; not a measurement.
{"formula": "HfMoGa6", "space_group": "P4/mmm", "property": "Bader charges", "method": {"name": "r²SCAN, with Bader's analysis of the density", "program": "our DFT code", "known_error": "In our tests on over 100 crystals, our DFT code's and VASP's mean charges of an element differed by 0.01 e in the median, and by about 0.3 e at most, in perchlorates, where our DFT code's match a calculation with all the electrons."}, "notes": ["Sites are numbered by element in the order of the structure's list, and are given only where an element's atoms differ by 0.05 e or more.", "A Bader charge is not an oxidation state: in a salt it's usually smaller, and in an alloy it also counts how the atoms share the space.", "Our own script averages the atoms' charges, and gives any maximum of the density on a bond between two like atoms of a non-metal or metalloid to those atoms.", "Electrons between the atoms, as in an electride, count as an atom's unless the density has a maximum there.", "The values leave out spin–orbit coupling."], "caution": "The crystal's structure or ground state is in some doubt; see the notes after the results.", "structure": {"cell": {"a": 3.804, "c": 8.734}, "sites": [["Hf", "1a", 0, 0, 0], ["Mo", "1d", 0.5, 0.5, 0.5], ["Ga", "1b", 0, 0, 0.5], ["Ga", "1c", 0.5, 0.5, 0], ["Ga", "4i", 0, 0.5, 0.2559]], "relaxed_in": "r²SCAN", "starting_structure": "a calculated one, made by putting other elements into a structure from the Materials Project or the Crystallography Open Database and relaxing it with the learned potential PET-OMat"}, "values": {"mean_charges_e": {"Hf": 1.26, "Mo": 0.11, "Ga": -0.23}, "charges_of_unlike_sites_e": {"Ga1": -0.02, "Ga2": -0.52, "Ga3": -0.21}, "mean_basin_volumes_Å3": {"Hf": 14.4, "Mo": 17.2, "Ga": 15.8}}, "ground_state": {"method": "r²SCAN", "program": "our DFT code", "energy_above_hull_meV_per_atom": 50, "magnetic_order": "ferromagnetic"}, "notes_on_the_results": {"notes": ["The remaining notes are on the crystal's structure and ground state.", "DFT often gives a metal weak moments that the real one lacks, so this one's may not be real."]}, "run_times": {"this_property": ["Our DFT code, r²SCAN single point with Bader charges (16 atoms, 400 k-points, spin-polarised): 62 s on 16 vCPUs (AMD EPYC)."]}}